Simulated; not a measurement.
{"formula": "SnGe3Te4", "space_group": "R3m", "property": "spontaneous polarisation and its reversal", "method": {"name": "r²SCAN+rVV10, with a search for a non-polar structure from which the Berry phase could be followed, at 0 K", "program": "The DFT code, with our own scripts for that search", "known_error": "The error of these figures isn't known, since our tests against measurement counted no such run."}, "notes": ["The values leave out spin–orbit coupling.", "The remaining notes are on the crystal's structure and ground state.", "The ground state's two gaps alone don't show whether spin–orbit coupling has inverted the bands."], "caution": "Some of these results are doubtful; see the notes after them.", "values": {"spontaneous_polarisation_μC_per_cm2": null, "switching_barrier_upper_bound_meV_per_atom": null, "polar_well_depth_upper_bound_meV_per_atom": null, "ideal_switching_field_upper_bound_MV_per_cm": null}, "structure": {"cell": {"a": 8.494, "c": 11.069}, "sites": [["Sn", "3a", 0, 0, 0], ["Ge", "9b", 0.1666, 0.8334, 0.315], ["Te", "3a", 0, 0, 0.5189], ["Te", "9b", 0.1694, 0.8306, 0.8517]], "relaxed_in": "r²SCAN+rVV10", "starting_structure": "an ordered model of a disordered alloy, made by putting other elements into a structure from the Materials Project or the Crystallography Open Database and relaxing it with the learned potential PET-OMat"}, "ground_state": {"method": "r²SCAN+rVV10", "program": "dft", "energy_above_hull_meV_per_atom": 38, "magnetic_order": "none"}, "notes_on_the_results": {"notes": ["This run failed a check, so its figures are only in these notes, as calculated, and aren't given as values. In r²SCAN+rVV10 the crystal's own gap is only 0.10 eV, which is too small for us to rely on a Berry phase.", "No polarisation or barrier is given. The reference is a non-polar structure halfway to the reversed crystal, but it has no gap, or nearly none, in r²SCAN+rVV10 (whose gaps are usually too narrow). Each atom is taken straight to a nearby place of its kind in the reversed copy, so routes on which a group turns far, and most on which layers slide, aren't tried.", "Relaxed with its symmetry held, the reference has space group Pm-3m, and came out 23.5 meV per atom above the crystal.", "With its own axes and origin, it has a = 6.051 Å, with Sn at 1a (0, 0, 0), Ge at 3c (0, 0.5, 0.5), Te at 1b (0.5, 0.5, 0.5) and Te at 3d (0.5, 0, 0).", "The search went on to far references, which take a large shear, or a shift of over 1.2 Å for some atom or 0.56 Å as a root mean square, but any that DFT was given couldn't be relaxed, or changed too far as it relaxed.", "The remaining notes are on the crystal's structure and ground state.", "In r²SCAN+rVV10, a gap as narrow as this crystal's is often half the real one, or less."]}, "run_times": {"this_property": ["r²SCAN+rVV10 relaxation (8 atoms, 108 k-points, 5 steps): 12 s on 4 vCPUs (AMD EPYC).", "r²SCAN+rVV10 relaxation, 5 runs (8 atoms): from 14 s (96 k-points, 16 steps) to 51 s (6×6×6 k-mesh, 15 steps) on 16 vCPUs (AMD EPYC), summing to 2.4 min.", "r²SCAN+rVV10 single point, 2 runs (8 atoms): 6 s (256 k-points) and 8 s (500 k-points) on 4 vCPUs (AMD EPYC).", "r²SCAN+rVV10 single point (8 atoms, 392 k-points): 14 s on 16 vCPUs (AMD EPYC).", "r²SCAN+rVV10 single point with band energies, 2 runs (8 atoms, 256 k-points): 9 s (bands at 73 k-points) and 9 s (bands at 142 k-points) on 16 vCPUs (AMD EPYC).", "r²SCAN+rVV10 single point with band energies, 2 runs (8 atoms, 256 k-points): 6 s (bands at 15 k-points) and 7 s (bands at 14 k-points) on 4 vCPUs (AMD EPYC).", "The learned potential PET-OMat, screening of polarisation-switching paths (8 atoms, 2 paths): 17 s on 4 vCPUs (AMD EPYC).", "Together these used 50 vCPU-minutes."]}}